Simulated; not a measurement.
{"material": "P4/mmm MnPt(110) on P6₃/mmc PtSb(10-10)", "family": "joints between two conductors", "design": {"substrate": "PtSb", "film": "MnPt", "fit": 1}, "method": "One abrupt interface between two stoichiometric slabs in vacuum, at 0 K, with the film strained to the substrate. Indices are on the axes of each space group's standard setting. Each crystal was relaxed beforehand in r²SCAN+rVV10 in VASP. The learned potential PET-MAD ranked its faces and endings, and with D3 chose the arrangement, and but for magnetic metals and some other magnets set the film's thinning and inner displacements and each slab's far face, which DFT holds as they are. r²SCAN+rVV10 in our DFT code (PAW, 480 eV, dipole correction) relaxed up to 6 Å on each side of the interface, and the same atoms of each slab alone, for up to three pairs of endings. The values are those of the pair with the highest work of separation less the cost of its two cuts, which is the potential's less what the bare slabs gain in DFT.", "check_against_measurements": {"summary": "The works were compared with published values for 30 pairs. The 6 pairs of solid elements, whose values rest on estimated surface energies, were 0.27 J/m² off (root mean square), but the 24 of a metal on a carbide, nitride or boride, mostly measured as liquid drops and then raised by 28% (the median by which the solid metals' calculated surface energies exceed their liquids' measured surface tensions), were 1.3 J/m² too high on average, and their differences hardly beat predicting none (1.15 against 1.26 J/m²). The work functions of 41 faces, nearly all of elements, were 0.31 eV off, and 0.11 eV too low on average. Works between other compounds, and the distance, are unchecked. About a fifth of the library was added after this comparison: most of its magnets, ordered alloys and semimetals, every crystal of over 24 atoms, and those with Pr, Nd or a noble gas.", "properties": {"work of separation": {"bar": "missed, with an error in a change of 1.18 J/m², against a bar of 0.45 and 1.44 for predicting no change", "least_change_taken_as_resolved": "1.45 J/m²"}, "contact potential": {"bar": "missed, with an error in a change of 0.41 eV, against a bar of 0.30 and 0.82 for predicting no change", "least_change_taken_as_resolved": "0.45 eV"}}}, "warnings": ["r²SCAN often makes a magnetic metal's moments too large, as it may MnPt's.", "Nothing tests how far the two crystals would react in time, or whether this interface could be grown. Other faces, endings or oxygen contents can give very different values."], "caution": "Some of these results are doubtful; see the notes after them.", "substrate": {"formula": "PtSb", "space_group": "P6_3/mmc", "lattice_lengths_A": [4.16, 4.16, 5.52], "face": "(10-10)", "cells_in_the_ending": 1, "outer_planes_before_relaxing": "Sb, Pt₂ at 1.2 Å, Sb at 2.4 Å", "on_the_relaxed_bare_face": "each element's outermost atom lies at a depth of 0.0 Å for Sb and 1.2 Å for Pt", "bare_work_function_eV": 4.64}, "film": {"formula": "MnPt", "space_group": "P4/mmm", "lattice_lengths_A": [2.826, 2.826, 3.649], "face": "(110)", "cells_in_the_ending": 1, "outer_planes_before_relaxing": "MnPt, MnPt at 2.0 Å", "on_the_relaxed_bare_face": "each element's outermost atom lies at a depth of 0.0 Å for Mn and 0.2 Å for Pt", "note": "The lattice lengths are the unstrained crystal's, and the bare levels the strained film's.", "bare_work_function_eV": 4.48}, "fit": "3 cells of MnPt(110) on 2 of PtSb(10-10), with [1-10] along [1-210], in 45.9 Å² and 68 atoms; the film is strained by +4.1% and +0.9% in the plane and −2.7% along its normal", "values": {"work_of_separation_J_per_m2": 2.34, "shortest_distance_across_A": 2.58, "contact_potential_eV": -0.15}, "standard_errors": {}, "definitions": {"work_of_separation_J_per_m2": "The energy to part the interface into two relaxed slabs, with the film still strained.", "shortest_distance_across_A": "The shortest distance between an atom of the substrate and one of the film.", "contact_potential_eV": "The film's work function less the substrate's, on the bare faces that join."}, "search": ["the learned potential PET-MAD, with D3's dispersion, relaxed 32 placings, and has a work of separation of 2.94 J/m² for this one", "PtSb ends, before relaxing and in one cell of its face, in Sb, Pt₂ at 1.2 Å, Sb at 2.4 Å", "MnPt ends, before relaxing and in one cell of its face, in MnPt, MnPt at 2.0 Å", "MnPt's (110) is (100) on the fcc-like axes that are often used for it", "the potential has no spin, and was given V in place of Mn", "in the search, magnetic MnPt kept its bulk's structure throughout"], "other_endings": [], "bonding": "shortest distance across 2.58 Å (Pt–Sb, the film's atom first); contacts within 1.17 times their covalent radii and 0.7 Å of both atoms' shortest: Pt–Sb 6.5 per nm² at 2.58–2.88 Å, Mn–Pt 8.7 per nm² at 2.63 Å, Pt–Pt 8.7 per nm² at 2.78–2.87 Å, Mn–Sb 8.7 per nm² at 2.91–3.14 Å", "magnetism": ["bulk MnPt is antiferromagnetic, with 4.0 µB on Mn, which came lowest from 6 collinear starts in VASP's r²SCAN before it was relaxed, by 72 meV for each magnetic atom; longer and non-collinear orders weren't tried, and the real crystal's may differ", "in our DFT code's spheres, which differ from VASP's, its magnetic atoms nearest the interface have 4.0 to 4.1 µB on Mn, against 4.3 µB on Mn at the bare face; inside the slab they have 4.0 µB on Mn", "MnPt's cells are counted as magnetic ones, and its slab's moments needn't cancel", "with spins started as in the bulk, the joined cell has −0.2 µB, and its parts 0.0"], "moments_of_the_structures_atoms_bohr_magnetons": [0.0, -0.0, 0.0, -0.0, 0.0, -0.0, -0.0, 0.0, 0.0, 0.01, 0.0, 0.0, 0.0, 0.02, 0.08, -0.02, 0.0, 0.0, -0.0, -0.0, 0.0, -0.0, -0.0, -0.0, 0.0, 0.0, 0.01, 0.0, 0.0, 0.08, 0.02, -0.02, 0.0, -4.26, 4.05, -0.06, 0.03, -4.05, 4.04, -0.04, 0.06, -3.98, 4.12, 0.05, 0.0, -4.26, 4.05, -0.06, 0.03, -4.05, 4.06, -0.04, 0.06, -4.03, 3.96, 0.05, 0.0, -4.26, 4.05, -0.06, 0.04, -4.05, 4.04, -0.04, 0.04, -3.98, 4.12, 0.01], "structure": {"cell_A": [[4.16, 0.0, 0.0], [0.0, 11.041, 0.0], [0.0, 0.0, 38.4]], "symbols": "Sb Pt Pt Sb Sb Pt Pt Sb Sb Pt Pt Sb Sb Pt Pt Sb Sb Pt Pt Sb Sb Pt Pt Sb Sb Pt Pt Sb Sb Pt Pt Sb Pt Mn Mn Pt Pt Mn Mn Pt Pt Mn Mn Pt Pt Mn Mn Pt Pt Mn Mn Pt Pt Mn Mn Pt Pt Mn Mn Pt Pt Mn Mn Pt Pt Mn Mn Pt", "substrate_atoms": 32, "positions_from_the_learned_potential_A": [[0.0, 1.38, 6.94], [2.07, 0.01, 8.15], [2.08, 2.75, 8.15], [4.16, 4.14, 9.19], [2.08, 1.38, 10.48], [4.16, 11.04, 11.64], [4.16, 2.76, 11.64], [2.08, 4.14, 12.83], [0.0, 1.38, 14.03], [2.1, 11.04, 15.2], [2.06, 2.76, 15.23], [0.0, 4.14, 16.41], [1.94, 1.41, 17.59], [4.04, 0.13, 18.65], [2.83, 2.32, 19.92], [0.73, 4.14, 19.53], [0.0, 6.9, 6.94], [2.07, 5.53, 8.15], [2.08, 8.27, 8.15], [4.16, 9.66, 9.19], [2.08, 6.9, 10.48], [4.16, 5.52, 11.64], [4.16, 8.28, 11.64], [2.08, 9.66, 12.83], [0.0, 6.9, 14.03], [2.06, 5.52, 15.23], [2.1, 8.29, 15.2], [0.0, 9.66, 16.39], [1.93, 6.87, 17.59], [2.83, 5.96, 19.92], [4.04, 8.15, 18.64], [2.05, 9.66, 19.61], [2.77, 2.3, 31.46], [0.69, 0.46, 31.46], [2.77, 0.46, 29.52], [0.69, 2.3, 29.52], [2.77, 2.3, 27.57], [0.69, 0.46, 27.57], [2.77, 0.46, 25.63], [0.69, 2.3, 25.63], [2.77, 2.3, 23.69], [0.69, 0.46, 23.69], [2.77, 0.46, 21.74], [0.69, 2.3, 21.74], [2.77, 5.98, 31.46], [0.69, 4.14, 31.46], [2.77, 4.14, 29.52], [0.69, 5.98, 29.52], [2.77, 5.98, 27.57], [0.69, 4.14, 27.57], [2.77, 4.14, 25.63], [0.69, 5.98, 25.63], [2.77, 5.98, 23.69], [0.69, 4.14, 23.69], [2.77, 4.14, 21.74], [0.69, 5.98, 21.74], [2.77, 9.66, 31.46], [0.69, 7.82, 31.46], [2.77, 7.82, 29.52], [0.69, 9.66, 29.52], [2.77, 9.66, 27.57], [0.69, 7.82, 27.57], [2.77, 7.82, 25.63], [0.69, 9.66, 25.63], [2.77, 9.66, 23.69], [0.69, 7.82, 23.69], [2.77, 7.82, 21.74], [0.69, 9.66, 21.74]], "relaxed_positions_A": [[0.0, 1.38, 6.94], [2.07, 0.01, 8.15], [2.08, 2.75, 8.15], [4.16, 4.14, 9.19], [2.08, 1.38, 10.48], [4.16, 11.04, 11.64], [4.16, 2.76, 11.64], [2.08, 4.14, 12.83], [0.0, 1.38, 14.03], [2.08, 11.04, 15.21], [2.08, 2.75, 15.25], [0.02, 4.14, 16.43], [1.86, 1.44, 17.61], [3.95, 0.13, 18.61], [2.84, 2.42, 19.88], [0.75, 4.14, 19.56], [0.0, 6.9, 6.94], [2.07, 5.53, 8.15], [2.08, 8.27, 8.15], [4.16, 9.66, 9.19], [2.08, 6.9, 10.48], [4.16, 5.52, 11.64], [4.16, 8.28, 11.64], [2.08, 9.66, 12.83], [0.0, 6.9, 14.03], [2.08, 5.53, 15.25], [2.08, 8.29, 15.21], [-0.03, 9.66, 16.38], [1.86, 6.84, 17.61], [2.84, 5.86, 19.88], [3.95, 8.15, 18.61], [1.9, 9.66, 19.59], [2.78, 2.3, 31.5], [0.7, 0.46, 31.5], [2.78, 0.46, 29.55], [0.7, 2.3, 29.55], [2.78, 2.3, 27.61], [0.7, 0.46, 27.61], [2.78, 0.45, 25.66], [0.7, 2.3, 25.66], [2.78, 2.26, 23.71], [0.7, 0.47, 23.69], [2.8, 0.48, 21.64], [0.7, 2.31, 21.78], [2.78, 5.98, 31.5], [0.7, 4.14, 31.5], [2.78, 4.14, 29.55], [0.7, 5.98, 29.55], [2.78, 5.98, 27.61], [0.7, 4.14, 27.61], [2.78, 4.14, 25.64], [0.7, 5.98, 25.66], [2.78, 6.02, 23.71], [0.7, 4.14, 23.71], [2.78, 4.14, 21.86], [0.7, 5.97, 21.78], [2.78, 9.66, 31.5], [0.7, 7.82, 31.5], [2.78, 7.82, 29.55], [0.7, 9.66, 29.55], [2.78, 9.66, 27.61], [0.7, 7.82, 27.61], [2.78, 7.83, 25.66], [0.7, 9.66, 25.65], [2.79, 9.66, 23.71], [0.7, 7.81, 23.69], [2.8, 7.8, 21.64], [0.67, 9.66, 21.85]], "largest_force_eV_per_A": 0.069}, "notes_on_the_results": {"warnings": ["The joined cell has rearranged, moving an atom of Pt in PtSb by 1.7 Å, and another search could end elsewhere."]}, "run_times": ["structure search with the learned potential PET-MAD and D3 (68 atoms): 125 s on 16 vCPUs (AMD EPYC).", "r²SCAN+rVV10 relaxation of a slab in our DFT code, 3 runs (32 to 68 atoms): 73 to 481 s each on 16 vCPUs (Intel Xeon).", "r²SCAN+rVV10 single point of a slab in our DFT code, 3 runs (32 to 68 atoms): 64 to 373 s each on 16 vCPUs (Intel Xeon)."]}